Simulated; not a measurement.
{"formula": "WSeS", "space_group": "P-6m2", "property": "point defect", "of": {"defect": "S vacancy"}, "method": {"name": "r²SCAN+rVV10 supercell at one k-point, searched from several starting structures in PBEsol, corrected for its size, and set against HSE06's band edges", "program": "VASP 6.6.1, with our DFT code for the band edges and the permittivity, and pydefect 0.10.1 for the correction", "known_error": "Seven anion vacancies' levels were 0.6 eV from measured ones on average; formation energies were 0.5 eV off for Schottky and Frenkel pairs, nearly all in halides, and a like calculation of neutral oxygen vacancies was 0.8 eV off."}, "notes": ["Charges from +2 to −2 were calculated, in a supercell of 54 atoms whose images lie 9.7 Å apart. There, at one mean-value k-point, away from Γ, VASP relaxed nine defect structures with PBEsol, and then, with r²SCAN+rVV10, the best at each charge that the defect held. A relaxation stops, often at its first step in the second functional, once it is predicted to gain under 4 meV more in the first or 8 meV in the second, and that gain is counted. One that runs out of steps may have up to 50 meV left. The size correction (after Kumagai and Oba) uses a static permittivity of 6.0 to 14.1 by axis.", "The remaining notes are on the crystal's structure and ground state.", "With spin–orbit coupling a gap in r²SCAN+rVV10 is usually too narrow, so it needn't be nearer the real one than the gap without."], "caution": "The crystal's structure or ground state is in some doubt; see the notes after the results.", "values": {"host_band_gap_eV": 1.18, "stable_charges": [0, -1], "transition_levels": [{"charges": "0/-1", "above_valence_band_eV": 0.95, "below_conduction_band_eV": 0.22}], "formation_energy_with_fermi_level_at_valence_band_top_eV": {"0": 2.28, "-1": 3.24, "-2": 4.95}, "formation_energy_with_fermi_level_in_mid_gap_eV": 2.28, "growth_for_these_energies": {"favours_the_defect": "most", "chemical_potentials_from_elements_at_0_K_eV": {"S": -1.38}, "in_equilibrium_with": ["the phases into which the crystal would decompose, in its place", "elemental W", "solid WS₂ from the Materials Project"]}, "opposite_growth": {"chemical_potentials_from_elements_at_0_K_eV": {"S": -0.45}, "in_equilibrium_with": ["the phases into which the crystal would decompose, in its place", "elemental Se", "solid WS₂ from the Materials Project", "solid WSe₂ from the Materials Project"], "adds_to_formation_energy_eV": 0.92}, "unpaired_electrons": {"0": 0, "-1": 1}, "capture_of_a_carrier": {"charge_before": -1, "captures": "hole", "zero_phonon_line_eV": 0.95, "relaxation_energy_eV": 0.1, "mean_phonon_energy_meV": 21, "huang_rhys_factor": 4.7, "classical_barrier_to_nonradiative_capture_eV": 1.89, "emission_peak_if_radiative_eV": 0.86, "emission_width_at_300_K_eV": 0.17}}, "structure": {"cell": {"a": 3.232, "c": 12.826}, "sites": [["W", "1a", 0, 0, 0], ["W", "1d", "1/3", "2/3", 0.5], ["Se", "2g", 0, 0, 0.3682], ["S", "2h", "1/3", "2/3", 0.1203]], "relaxed_in": "r²SCAN+rVV10", "starting_structure": "a calculated one from the Alexandria database"}, "ground_state": {"method": "r²SCAN+rVV10", "program": "our DFT code", "energy_above_hull_meV_per_atom": 13, "magnetic_order": "none"}, "notes_on_the_results": {"notes": ["Aligned by the mean electrostatic potential, HSE06's valence-band top lies 0.21 eV below r²SCAN+rVV10's, and its conduction-band bottom 0.10 eV above r²SCAN+rVV10's, whose gap is 0.87 eV with the supercell's settings. These values leave out spin–orbit coupling, which narrows the ground state's gap by 0.11 eV. Unless it is said below, a deep level stays put while those edges move, so its depth changes by that edge's shift.", "At a charge of 0, its 3 nearest W (at first 2.42 Å away) move about 0.05 Å inwards. At a charge of −1, with one unpaired electron and 81% of the atoms' spin on two W, its 3 nearest W (at first 2.42 Å away) move by under 0.05 Å on average.", "These energies put the crystal 13 meV per atom above its competing phases of other formulas, which is within the functional's error, so it is taken as level with them, which narrows the chemical potentials' range or fixes them.", "At a charge of −1 the defect can capture a hole from the valence-band top, which frees 0.95 eV. The atoms then move, by 1.8 amu^½ Å in mass-weighted distance, and give 0.10 eV to phonons, so the emission peaks at 0.86 eV. By the forces that set off that motion, the phonons' mean energy is 21 meV, and so the Huang–Rhys factor is 4.7. That makes the band 0.11 eV wide at half its height in the cold, and 0.17 eV at 300 K. The two states' parabolas cross 1.9 eV up, which is the classical barrier to capture without light. Any error in HSE06's gap passes into these energies. Stiff modes rule the phonons' mean energy, so the Huang–Rhys factor is a lower bound. In our tests in GaN, this method's emission peaks were 0.15 to 0.9 eV too low.", "The remaining notes are on the crystal's structure and ground state.", "The crystal's relaxation began in space group P3m1 with 6 atoms in the primitive cell, and ended within 0.03 Å of the higher symmetry of space group P-6m2.", "At its size, the gap in r²SCAN+rVV10 is typically 20 to 40% too narrow, by our tests, and can be under half the real one."]}, "run_times": {"this_property": ["Our DFT code, r²SCAN single point, 2 runs (6 atoms): 5 s (98 k-points) and 6 s (432 k-points) on 4 vCPUs (AMD EPYC).", "Our DFT code, r²SCAN single point with band energies, 3 runs (6 atoms): from 6 s (243 k-points, bands at 4 k-points) to 14 s (300 k-points, bands at 124 k-points) on 4 vCPUs (AMD EPYC), summing to 28 s.", "Our DFT code, HSE06 single point with band energies (6 atoms, 243 k-points, bands at 1 k-point): 45 s on 16 vCPUs (AMD EPYC).", "Our DFT code, HSE06 single point (6 atoms, 243 k-points): 25 s on 16 vCPUs (AMD EPYC).", "Our DFT code, r²SCAN DFPT Γ-point phonons, permittivity and Born charges with their ground state (6 atoms, 300 k-points, further k-points of its own for the field's response): 20 s on 16 vCPUs (AMD EPYC).", "pydefect, finite-size charge corrections, 10 runs: 2 to 3 s each on 4 vCPUs, summing to 26 s.", "Its runs, timed or not, include those on the perfect crystal, and any on an element, but not those behind its hull of competing phases."]}}